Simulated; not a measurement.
{"material": "amorphous SiO₂/largely crystalline HfO₂ with an oxide layer of 50% Ga and 50% Li", "family": "dipole layers between amorphous silica and largely crystalline hafnia", "design": {"dopant": "Li", "codopant": "Ga", "share": 50}, "added_cations_1e14_per_cm2": {"Ga": 3.63, "Li": 3.63}, "method": "Learned potentials made this structure. NEP89 quenched the two films, and PET-MAD relaxed them, and then, with every mass set to 25 u, melted the middle of the stack at 5000 K, held it at 3200 K for 4.5 ps, cooled it to 1400 K in 9 ps and then to 100 K, and relaxed it. r²SCAN at 500 eV (PAW, Γ point, dipole correction) then relaxed it for up to 12 steps, towards 0.12 eV/Å. Atoms tagged 0 stayed where the potentials put them, and those tagged 2 moved as one body. The undoped stacks' and crystalline oxides' values were calculated beforehand in the DFT code, with the same PAW files. A threshold shift is the vacuum step of a blank, which is the same stack with a layer of HfO₂, less this stack's.", "check_against_measurements": "This method missed its check: for six elements, differences between mean shifts were 0.32 V off, where 0.25 was allowed and predicting no change gives 0.44. That supports a large change's direction, and not its size. The other quantities are unchecked. No measured shift was compared for Ga. No measured shift was compared for Li.", "limits": "There is no silicon channel, gate metal or fixed charge, and the layer was put at the interface by hand. The potentials have no explicit long-range electrostatics. PET-MAD's energies favour large dipoles more than r²SCAN's do, so it probably exaggerates differences between layers. The slab's free faces can set its gap. The melt's height is fixed by an assumed volume for each oxide, which the added thickness mostly repeats.", "note": "This is one small glass. Its step scatters from glass to glass by 0.6 to 1.2 V, depending on the layer, so only the mean of many is a prediction. A state's shares are as the DFT code divides it among the atoms, and another division would give other shares.", "zero_of_the_shifts": "The blank only adds HfO₂ to HfO₂, which should shift nothing, yet its vacuum step lies 0.26 ± 0.05 V from that of the stack with no layer, for an unknown cause. So the zero of these shifts is unsure by about that much, and those from the blank were mostly more negative than the measured ones.", "threshold_shift_of_all_cells_V": {"mean": -0.603, "standard_error": 0.082, "cells": 127, "mean_from_the_stack_with_no_layer": -0.336}, "r2SCAN": {"vacuum_step_hafnia_less_silica_eV": -1.406, "slab_gap_eV": 3.899, "highest_filled_state_shares": {"O": 0.96, "Si": 0.01, "Hf": 0.02, "Li": 0.0, "Ga": 0.01}, "lowest_empty_state_shares": {"O": 0.38, "Si": 0.0, "Hf": 0.62, "Li": 0.0, "Ga": 0.0}, "threshold_shift_V": -0.271, "largest_force_left_eV_per_angstrom": 0.305, "dopants": {"Ga": {"effective_coordination_number": 4.03, "oxygen_bond_angstrom": 1.858, "share_of_its_oxygens_on_Si": 0.73, "share_of_its_oxygens_on_Hf": 0.33}, "Li": {"effective_coordination_number": 2.63, "oxygen_bond_angstrom": 1.984, "share_of_its_oxygens_on_Si": 0.88, "share_of_its_oxygens_on_Hf": 0.12}}, "Si_O_Si_bridges": 38, "oxygens_on_one_Si": 20, "O_O_bonds": 0}, "structure_from_the_learned_potentials": {"cell_angstrom": [10.5, 10.5, 28.0], "elements": "O O O O Si O O Si Si Si O O Si O O O O Si Si O O O O O Si Si O Si O O O O O Si Si Si O Si Si Si Si O O O O O O Si O O O O O O O O O O Si Si Si O O Si O O Si O O O Si O O O Hf O O Hf O O O Hf O O Hf O Hf Hf O O O O Hf Hf Hf O O O Hf Hf O O O O O O O Hf Hf Hf Hf O O Hf Hf O O O O Hf O O Hf Hf O Hf O Hf O O O Hf O O O O O O Hf O O O O O O O Li O Li Li O O Ga O Ga Li O O Ga Ga", "tags": "0100101111100111011011101001101010000000011100100110101000010000011011102121121212222122211211122112222222111111122211111211211212121212222212111111111111111111", "positions_angstrom": [[6.782, 2.084, 7.464], [8.884, 5.702, 10.169], [2.41, 1.189, 8.262], [6.141, 0.869, 5.225], [4.939, 8.248, 15.442], [6.708, 7.78, 6.493], [2.042, 6.749, 15.33], [0.012, 2.038, 10.862], [10.36, 5.067, 9.778], [8.058, 1.067, 15.368], [6.494, 8.134, 15.112], [4.824, 8.987, 5.346], [7.979, 6.825, 6.911], [0.907, 5.975, 10.656], [4.619, 6.16, 9.849], [1.837, 7.654, 12.708], [10.348, 5.186, 8.146], [2.43, 0.427, 9.71], [8.556, 7.311, 9.859], [9.706, 1.882, 7.867], [1.443, 1.27, 10.669], [10.27, 4.317, 13.785], [7.164, 7.59, 10.616], [5.014, 4.557, 7.662], [5.174, 0.827, 11.122], [10.426, 5.354, 6.531], [1.465, 5.712, 6.079], [10.148, 2.717, 13.851], [2.071, 9.374, 9.339], [2.702, 5.34, 8.357], [0.97, 2.067, 14.487], [10.083, 3.88, 5.974], [0.017, 3.506, 10.18], [9.359, 0.531, 8.701], [7.016, 2.098, 5.852], [4.957, 0.007, 5.953], [5.346, 5.989, 5.403], [6.513, 0.741, 8.321], [1.21, 9.049, 7.985], [5.143, 7.518, 6.013], [9.977, 2.309, 6.32], [9.697, 8.222, 10.589], [10.001, 2.111, 12.359], [2.708, 3.6, 12.498], [9.336, 6.486, 6.036], [7.905, 10.429, 8.34], [3.833, 0.219, 10.465], [2.366, 6.455, 7.23], [0.948, 1.643, 5.986], [4.839, 2.238, 11.841], [6.159, 1.043, 9.858], [7.331, 5.355, 7.1], [3.994, 8.031, 14.168], [8.602, 1.874, 5.512], [3.893, 3.722, 10.07], [1.222, 7.476, 7.775], [6.362, 3.542, 5.451], [3.753, 7.246, 6.876], [2.174, 0.802, 6.666], [6.09, 4.489, 13.722], [5.979, 4.816, 6.381], [10.334, 9.829, 8.26], [5.356, 10.391, 7.55], [4.13, 4.898, 8.978], [1.809, 9.721, 6.637], [7.453, 5.105, 13.093], [4.077, 3.659, 11.694], [3.577, 0.885, 5.845], [9.423, 1.014, 10.215], [5.08, 4.775, 12.391], [2.328, 7.912, 14.257], [8.545, 7.534, 8.231], [7.666, 5.567, 20.949], [9.739, 3.76, 17.961], [2.414, 6.686, 21.246], [2.596, 6.907, 19.079], [0.745, 6.096, 17.541], [9.416, 1.435, 21.247], [7.527, 9.569, 17.23], [7.664, 8.093, 20.757], [4.444, 7.18, 16.732], [4.164, 4.102, 22.346], [4.156, 2.846, 20.762], [5.914, 8.059, 22.708], [2.414, 1.437, 21.247], [9.98, 8.464, 17.101], [5.916, 6.685, 21.24], [4.163, 9.352, 22.344], [2.417, 5.252, 22.775], [2.126, 3.816, 18.12], [2.336, 9.214, 17.911], [0.661, 8.093, 20.759], [7.346, 8.292, 18.745], [2.549, 0.242, 16.079], [3.898, 2.84, 18.591], [5.917, 5.251, 22.769], [0.662, 2.843, 20.764], [5.626, 9.561, 18.824], [5.914, 0.459, 17.288], [5.915, 1.435, 21.245], [9.415, 2.808, 22.717], [2.412, 8.059, 22.715], [5.914, 10.499, 22.772], [2.415, 0.001, 22.773], [4.164, 0.32, 20.953], [7.664, 2.843, 20.761], [7.561, 7.021, 17.242], [2.599, 5.424, 16.776], [7.954, 2.75, 18.586], [0.727, 2.365, 18.468], [4.02, 8.282, 18.57], [4.525, 9.607, 16.307], [4.45, 4.653, 17.772], [0.664, 9.348, 22.344], [7.665, 9.347, 22.342], [9.415, 10.498, 22.774], [7.756, 1.615, 16.935], [4.116, 1.461, 17.157], [5.808, 6.956, 19.058], [8.48, 8.4, 15.752], [9.317, 6.984, 19.137], [7.665, 0.318, 20.955], [9.268, 5.685, 17.471], [5.961, 5.683, 17.022], [9.414, 8.056, 22.712], [0.781, 7.906, 18.466], [2.458, 1.563, 19.24], [7.666, 4.101, 22.342], [5.997, 1.897, 18.927], [9.413, 5.25, 22.771], [5.73, 0.067, 12.425], [0.665, 4.1, 22.348], [3.56, 1.298, 14.494], [5.913, 2.81, 22.713], [1.854, 9.343, 14.892], [0.665, 0.316, 20.954], [0.666, 5.565, 20.955], [2.413, 2.81, 22.719], [9.416, 6.684, 21.242], [4.156, 8.095, 20.759], [9.435, 1.515, 19.178], [4.163, 5.569, 20.954], [7.392, 4.549, 17.852], [2.842, 4.105, 15.464], [9.388, 7.299, 13.113], [1.081, 1.16, 16.99], [8.151, 8.485, 12.083], [6.019, 2.945, 14.065], [2.78, 6.516, 10.924], [6.688, 5.805, 11.374], [6.45, 0.666, 15.196], [8.777, 2.311, 14.655], [0.244, 7.311, 11.849], [9.056, 6.25, 15.563], [5.31, 1.278, 13.829], [5.523, 7.69, 9.867], [8.845, 10.212, 14.995], [5.791, 5.276, 15.123], [2.558, 2.887, 14.178], [9.056, 5.636, 13.824]]}, "structure_after_r2SCAN": {"cell_angstrom": [10.5, 10.5, 28.0], "elements": "O O O O Si O O Si Si Si O O Si O O O O Si Si O O O O O Si Si O Si O O O O O Si Si Si O Si Si Si Si O O O O O O Si O O O O O O O O O O Si Si Si O O Si O O Si O O O Si O O O Hf O O Hf O O O Hf O O Hf O Hf Hf O O O O Hf Hf Hf O O O Hf Hf O O O O O O O Hf Hf Hf Hf O O Hf Hf O O O O Hf O O Hf Hf O Hf O Hf O O O Hf O O O O O O Hf O O O O O O O Li O Li Li O O Ga O Ga Li O O Ga Ga", "tags": "0100101111100111011011101001101010000000011100100110101000010000011011102121121212222122211211122112222222111111122211111211211212121212222212111111111111111111", "positions_angstrom": [[6.782, 2.084, 7.464], [8.831, 5.686, 10.144], [2.41, 1.189, 8.262], [6.141, 0.869, 5.225], [5.16, 8.02, 15.155], [6.708, 7.78, 6.493], [2.214, 6.633, 15.241], [0.13, 1.994, 10.839], [10.308, 5.04, 9.78], [8.166, 0.953, 15.045], [6.699, 7.976, 14.736], [4.824, 8.987, 5.346], [7.979, 6.825, 6.911], [0.824, 5.973, 10.664], [4.694, 6.109, 9.869], [1.832, 7.47, 12.635], [10.348, 5.186, 8.146], [2.493, 0.372, 9.667], [8.479, 7.286, 9.855], [9.706, 1.882, 7.867], [1.566, 1.252, 10.623], [9.923, 4.328, 13.033], [7.049, 7.615, 10.516], [5.014, 4.557, 7.662], [5.178, 0.78, 11.053], [10.426, 5.354, 6.531], [1.465, 5.712, 6.079], [10.091, 2.86, 13.641], [2.077, 9.336, 9.328], [2.702, 5.34, 8.357], [0.797, 2.731, 14.689], [10.083, 3.88, 5.974], [0.01, 3.472, 10.177], [9.359, 0.531, 8.701], [7.016, 2.098, 5.852], [4.957, 0.007, 5.953], [5.346, 5.989, 5.403], [6.513, 0.741, 8.321], [1.21, 9.049, 7.985], [5.143, 7.518, 6.013], [9.977, 2.309, 6.32], [9.584, 8.204, 10.638], [10.35, 1.88, 12.391], [2.48, 3.457, 12.368], [9.336, 6.486, 6.036], [7.905, 10.429, 8.34], [3.925, 0.071, 10.336], [2.366, 6.455, 7.23], [0.948, 1.643, 5.986], [4.637, 2.12, 11.788], [6.177, 1.128, 9.839], [7.331, 5.355, 7.1], [4.144, 7.785, 13.927], [8.602, 1.874, 5.512], [3.818, 3.681, 10.004], [1.222, 7.476, 7.775], [6.362, 3.542, 5.451], [3.753, 7.246, 6.876], [2.174, 0.802, 6.666], [5.98, 4.446, 13.53], [5.979, 4.816, 6.381], [10.334, 9.829, 8.26], [5.356, 10.391, 7.55], [4.13, 4.898, 8.978], [1.809, 9.721, 6.637], [7.185, 5.211, 12.748], [3.877, 3.54, 11.622], [3.577, 0.885, 5.845], [9.495, 0.993, 10.22], [4.794, 4.687, 12.365], [2.48, 7.744, 14.117], [8.545, 7.534, 8.231], [7.906, 5.356, 20.625], [9.943, 3.523, 17.652], [2.654, 6.475, 20.922], [2.84, 6.69, 18.729], [0.948, 5.808, 17.31], [9.656, 1.224, 20.923], [7.778, 9.37, 16.903], [7.904, 7.882, 20.433], [4.69, 6.989, 16.476], [4.404, 3.892, 22.022], [4.396, 2.635, 20.438], [6.155, 7.848, 22.384], [2.654, 1.226, 20.923], [10.233, 8.171, 16.666], [6.157, 6.474, 20.916], [4.404, 9.141, 22.02], [2.657, 5.041, 22.451], [2.362, 3.566, 17.767], [2.58, 9.024, 17.647], [0.902, 7.882, 20.435], [7.632, 8.087, 18.398], [2.808, 0.001, 15.95], [4.138, 2.615, 18.299], [6.158, 5.04, 22.445], [0.903, 2.632, 20.44], [5.884, 9.335, 18.545], [6.176, 0.234, 17.029], [6.156, 1.224, 20.921], [9.656, 2.597, 22.393], [2.652, 7.848, 22.391], [6.155, 10.288, 22.448], [2.656, -0.21, 22.449], [4.404, 0.109, 20.629], [7.904, 2.632, 20.437], [7.79, 6.845, 16.877], [2.865, 5.249, 16.59], [8.191, 2.532, 18.286], [0.942, 2.152, 18.118], [4.274, 8.096, 18.278], [4.78, 9.378, 16.035], [4.686, 4.457, 17.628], [0.905, 9.137, 22.02], [7.906, 9.136, 22.018], [9.656, 10.287, 22.45], [7.968, 1.416, 16.653], [4.375, 1.239, 16.882], [6.069, 6.744, 18.747], [8.715, 8.203, 15.31], [9.544, 6.828, 18.8], [7.906, 0.107, 20.631], [9.473, 5.445, 17.138], [6.187, 5.493, 16.875], [9.654, 7.845, 22.388], [0.988, 7.662, 18.095], [2.673, 1.342, 18.913], [7.907, 3.89, 22.018], [6.231, 1.664, 18.657], [9.654, 5.039, 22.447], [5.804, 0.036, 12.325], [0.906, 3.889, 22.024], [3.506, 1.211, 14.324], [6.154, 2.6, 22.389], [2.074, 9.199, 14.689], [0.906, 0.106, 20.63], [0.907, 5.354, 20.631], [2.654, 2.599, 22.395], [9.657, 6.473, 20.918], [4.396, 7.884, 20.435], [9.676, 1.286, 18.864], [4.404, 5.358, 20.63], [7.629, 4.362, 17.652], [3.307, 4.047, 15.206], [9.297, 7.418, 13.212], [1.264, 0.927, 16.651], [7.833, 8.634, 12.018], [6.054, 2.899, 13.831], [2.63, 6.364, 11.171], [6.169, 5.924, 11.171], [6.551, 0.574, 14.941], [8.723, 2.286, 14.349], [0.158, 7.32, 11.852], [9.199, 5.838, 15.258], [5.297, 1.256, 13.715], [5.422, 7.764, 9.682], [8.946, 10.101, 14.645], [5.92, 5.184, 14.977], [2.513, 2.844, 14.116], [8.791, 5.609, 13.484]]}, "run_times": ["melt and quench of 2 cells with the learned potential PET-MAD, 64 runs (160 atoms): 3,092 to 6,317 s each on 4 vCPUs (AMD EPYC, Intel Xeon).", "r²SCAN relaxation, 128 runs (160 atoms): 94 to 675 s each on 16 vCPUs (AMD EPYC, Intel Xeon).", "HSE06 single point, 4 runs (160 atoms): 408 to 799 s each on 16 vCPUs (AMD EPYC, Intel Xeon)."]}